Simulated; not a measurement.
{"series": "Rh(C2H4)2(acac)* (acac is acetylacetonate, C5H7O2), on the clean faces of conductors", "what_changes": "the face", "about": "These values are gathered from the members' own records, and the series may have further members that aren't given here. A pair of members is compared in the methods that have both. The methods disagree on it if two put it in opposite orders, each by more than any stated margin, and it's otherwise too close to tell if one is within that margin. Signs are counted likewise. A percentage is null where the mean size is within the margin. Agreement between methods doesn't show that they're right.", "quantities": [{"quantity": "the energy of Rh(C2H4)2(acac)(g) → Rh(C2H4)2(acac)*, in eV", "methods_and_checks": ["Plane-wave PAW DFT. rev-vdW-DF2 made the structures and vibrations, from starts that learned potentials proposed, and r²SCAN+rVV10, optB88-vdW and RPBE are single points on those structures. optB88-vdW is close kin to rev-vdW-DF2, so their agreement shows little, and RPBE has no dispersion, so it binds large fragments too weakly. A star marks what is adsorbed. Each fragment is alone in its cell on a clean face, where a film that grows is crowded and rough. Energies are electronic, with no zero-point energy unless they say so. Against 9 binding energies of H, O and small molecules on Ru, Rh and Ir, derived from measurements, the mean absolute error was 0.33 eV (29% of the mean size) in rev-vdW-DF2, 0.49 (43%) in r²SCAN+rVV10, 0.33 (29%) in optB88-vdW and 0.29 (25%) in RPBE. In rev-vdW-DF2, all of them were too strong. RPBE's error is mostly that of NH₃ and two alkanes, which it binds too weakly or not at all. In rev-vdW-DF2, 7 differences between them of over 0.2 eV (0.61 on average) were 25% off, and 100% had the right sign. So rev-vdW-DF2 missed our pass mark (0.2 eV and 25%, with differences under 50% off and 85% right in sign). Trends between faces are barely tested. No measured case had a halogen, a precursor or a large ligand, or was on Mo or a compound. In all 26 whole reactions that were checked against tabulated enthalpies (of metal halides, carbonyls and RuO₄), all four methods put the way from the gaseous precursor to the film too far uphill, by a mean 1.6 to 1.9 eV a molecule (47% to 57% of the mean size). Their spread doesn't show this error, and how it's shared among the steps is unknown."], "members": [{"member": "Rh(100)", "rev-vdW-DF2": -3.04, "r²SCAN+rVV10": -3.74, "optB88-vdW": -2.97, "RPBE": -0.08}, {"member": "Rh(111)", "rev-vdW-DF2": -2.46, "r²SCAN+rVV10": -3.12, "optB88-vdW": -2.48, "RPBE": 0.47}, {"member": "Rh(211)", "rev-vdW-DF2": -2.76, "r²SCAN+rVV10": -3.37, "optB88-vdW": -2.76, "RPBE": -0.04}], "agreement": {"margin": 0.05, "all methods but RPBE": {"on_each_member's_sign": {"agree": 3, "disagree": 0}, "on_each_pair's_order": {"agree": 3, "disagree": 0}}, "all methods": {"on_each_member's_sign": {"agree": 1, "disagree": 1, "too_close_to_tell": 1}, "on_each_pair's_order": {"agree": 2, "disagree": 0, "too_close_to_tell": 1}}, "r²SCAN+rVV10 against rev-vdW-DF2": {"on_each_member's_sign": {"agree": 3, "disagree": 0}, "on_each_pair's_order": {"agree": 3, "disagree": 0}, "mean_difference": -0.657, "mean_absolute_difference_as_percent_of_the_mean_size": 23.8, "mean_absolute_difference_in_changes_between_members_as_percent_of_their_mean_size": 15.5}, "optB88-vdW against rev-vdW-DF2": {"on_each_member's_sign": {"agree": 3, "disagree": 0}, "on_each_pair's_order": {"agree": 3, "disagree": 0}, "mean_difference": 0.0167, "mean_absolute_difference_as_percent_of_the_mean_size": 1.1, "mean_absolute_difference_in_changes_between_members_as_percent_of_their_mean_size": 15.5}, "RPBE against rev-vdW-DF2": {"on_each_member's_sign": {"agree": 1, "disagree": 1, "too_close_to_tell": 1}, "on_each_pair's_order": {"agree": 2, "disagree": 0, "too_close_to_tell": 1}, "mean_difference": 2.87, "mean_absolute_difference_as_percent_of_the_mean_size": 104.2, "mean_absolute_difference_in_changes_between_members_as_percent_of_their_mean_size": 41.4}}}]}